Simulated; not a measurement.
{"molecule": "CrO2", "what": "How chromium dioxide ionises, takes up an electron and breaks into ions, in the gas", "formula": "CrO2", "about": "Each species is calculated as one molecule in vacuum, in its lowest form found. Molecules are chosen to fill series, and some have never been made.", "series": ["The ions of MO2, in the gas", "The ions of CrOₙ, in the gas", "The ions of CrO2Fₙ, in the gas", "The ions of CrO2Clₙ, in the gas", "The ions of CrO2Brₙ, in the gas", "The ions of CrO2(OH)ₙ, in the gas", "Ions by the loss of O from MO2, in the gas", "Ions by the loss of O from CrOₙ, in the gas", "Ions by the loss of O from CrO2Fₙ, in the gas", "Ions by the loss of O from CrO2Clₙ, in the gas", "Ions by the loss of O from CrO2Brₙ, in the gas", "Ions by the loss of O from CrO2(OH)ₙ, in the gas"], "method": {"program": "PySCF 2.15.1, with density fitting. Our own code converges most of its orbitals, by direct minimisation, moves the atoms, and does some of its sums in a faster order.", "structures": "Relaxed in ωB97X-D3(BJ) and def2-TZVP (def2-SVP on C and H past 12 atoms), with core potentials beyond Kr, and with diffuse s and p functions for an anion. Differences of its forces gave the harmonic vibrations. Hirshfeld's charges and spins rest on spherical, spin-restricted Hartree–Fock atoms in their ground configurations, with fractional fillings.", "search": "A neutral's shapes, conformers and spins were searched with the learned potential OrbMol-v2, and then with DFT. Each ion was relaxed in its likely spins, first in def2-SVP, from the neutral's structure, from forms that the potential proposed and, with up to 8 atoms, from stretched and bent ones. It's the lowest form that any start reached, even if its bonds changed. Other isomers weren't searched for, and may lie lower.", "energies": "Differences of single points on those structures, with all electrons and scalar relativity (X2C), in x2c-TZVPPall with diffuse s, p and d functions (on H, x2c-TZVPall with a diffuse s). Each electronic state is the lowest found in ωB97X-D3(BJ), and the other methods start from it. Open shells are unrestricted, and so is a singlet where that was found to lower it. The main method is ωB97M-V, whose VV10 term is added after convergence, and B2GP-PLYP is a double hybrid. Each species has the spin that is lowest in ωB97M-V, unless all three other functionals put another lower. PBE0, and r²SCAN more so, tend to spread a hole or an extra electron too widely, which makes such ions too stable. An anion counts only if it holds its electron, in ωB97M-V and at its own structure, since the energy of one that doesn't depends on the basis.", "CCSD(T)": "On BHandHLYP's determinant of the same state, in x2c-QZVPPall with diffuse s to f functions (on H, x2c-TZVPPall with diffuse s and p). The empty orbitals are cut to the natural ones with fillings over about 10⁻⁴, and MP2 adds the rest. The valence is correlated, with the outer core of groups 1 to 12 and the filled d shell of groups 13 and 14. It isn't extrapolated to a complete basis.", "shared_terms": "Every method's value includes the same spin–orbit shift, from two-component X2C with Boettger's screening, in a split-valence basis, with 30% exact and 70% non-collinear Slater exchange, whose spin part is scaled where a transition metal's spin would otherwise change. In tests that scaling itself lowered a state by up to 0.14 eV (2% of an ionisation energy), and which states had it isn't recorded. The shift can also miss much of a degenerate level's lowering, which matters most in small radicals of heavy metals. Adiabatic values and thresholds are for 0 K, with the same unscaled zero-point energies. Vertical ones have none. An affinity is positive where the anion lies below the neutral.", "neutrals_whose_search_was_refined_in_PBE0-D3(BJ)_in_dft": ["CrO2", "CrO"]}, "checks_against_measurements": ["On 24 measured vertical ionisation energies of transition metals' compounds (d⁰ and d¹⁰ halides and oxides, metallocenes and two carbonyls), ωB97M-V is off by a mean of 0.22 eV (2.3%), which passes the limit of 5% that was set beforehand, as do its trends. It had no case like this one, so this counts as unchecked.", "On 23 measured adiabatic ionisation energies of transition metals' compounds (small oxides, carbonyls, Cp compounds and three monofluorides), ωB97M-V is off by a mean of 0.22 eV (2.9%), which passes the limit of 5% that was set beforehand, as do its trends. Its mean signed error is -1.8%, and its largest is 0.68 eV. Its differences between related molecules are 16% off, and 37 of the 38 that are clearly not zero have the right sign. The other methods' mean errors are PBE0-D3(BJ) 2.4% on 23, r²SCAN-D4 2.7% on 23, B2GP-PLYP-D3(BJ) 7.1% on 23, CCSD(T) 1.7% on 14.", "On 36 measured adiabatic electron affinities of transition metals' compounds (mostly oxides and carbonyls, with only two halides), ωB97M-V is off by a mean of 0.20 eV (9.8%), which passes the limit of 12% that was set beforehand, as do its trends. Its mean signed error is -5.6%, and its largest is 0.82 eV. Its differences between related molecules are 32% off, and 71 of the 72 that are clearly not zero have the right sign. The other methods' mean errors are PBE0-D3(BJ) 9.5% on 36, r²SCAN-D4 10.7% on 36, B2GP-PLYP-D3(BJ) 18.5% on 36, CCSD(T) 4.9% on 30.", "On 14 measured vertical detachment energies (two thirds of them of metal halides' closed-shell anions), ωB97M-V is off by a mean of 0.13 eV (2.7%), but that is too few to judge. It gave no value for 1 more. Its mean signed error is -2.0%, and its largest is 0.22 eV. Its differences between related molecules are 17% off, and 5 of the 5 that are clearly not zero have the right sign. The other methods' mean errors are PBE0-D3(BJ) 11.1% on 14, r²SCAN-D4 15.0% on 14, B2GP-PLYP-D3(BJ) 5.4% on 14, CCSD(T) 1.2% on 14.", "On 16 measured thresholds of dissociative ionisation (of halomethanes, three hydrides and three carbonyls), ωB97M-V is off by a mean of 0.25 eV (2.1%), which passes the limit of 3% that was set beforehand, as do its trends. It had no case like this one, so this counts as unchecked.", "Vertical affinities and the other thresholds have no check of their own."], "check_of_the_search": "120 of these molecules, of up to 25 atoms, were drawn at random and calculated again from other starts, with twice the search. Of 63 main-group ones, 59 kept their ionisation energies and adiabatic affinity within 0.05 eV (about 0.5% of an ionisation energy), and in 1 a value changed by over 0.2 eV or only one search found the ion. Of 57 with a transition metal, 54 kept their ionisation energies and adiabatic affinity within 0.05 eV (about 0.5% of an ionisation energy), and in none a value changed by over 0.2 eV or only one search found the ion.", "check_in_a_second_code": "Psi4 1.11 repeated ωB97M-V's single points for 56 small molecules drawn at random, from its own first guess and with no search for the electronic state. Of 99 adiabatic ionisation energies and affinities, 88 agree within 0.02 eV (about 0.2% of an ionisation energy, or 1% of an affinity), and 9 differ by over 0.1 eV. In 8 of those Psi4's total energies are the higher, as they would be if it stopped in a higher state. The median difference is 0.3 meV. ", "doubts": ["Some of these results are doubtful; see the notes after them."], "ionisation": {"vertical_ionisation_energy": {"eV": {"ωB97M-V": 10.3, "PBE0-D3(BJ)": 10.27, "r²SCAN-D4": 10.01, "B2GP-PLYP-D3(BJ)": 11.69, "CCSD(T)": 10.38}, "agreement": "They agree on its sign, and span 1.68 eV (16% of ωB97M-V's).", "of_which_eV": {"spin–orbit": 0.0}}, "adiabatic_ionisation_energy": {"eV": {"ωB97M-V": 9.87, "PBE0-D3(BJ)": 9.9, "r²SCAN-D4": 9.5, "B2GP-PLYP-D3(BJ)": 8.68, "CCSD(T)": 9.38}, "agreement": "They agree on its sign, and span 1.22 eV (12% of ωB97M-V's).", "of_which_eV": {"zero-point": 0.0, "spin–orbit": 0.0}}, "the_ion's_relaxation_from_the_neutral's_structure_in_ωB97M-V_eV": -0.44, "the_orbital_that_is_emptied_in_ωB97M-V": {"percent_on": {"O 2p": 66, "Cr 3d": 28, "beyond the free atoms' filled and partly filled shells": 5}, "rms_radius_Å": 1.5, "without_that_electron_it_is_a": "doublet"}}, "attachment": {"vertical_electron_affinity": {"eV": {"ωB97M-V": 2.34, "PBE0-D3(BJ)": 2.37, "r²SCAN-D4": 2.36, "B2GP-PLYP-D3(BJ)": 2.05, "CCSD(T)": 2.25}, "agreement": "They agree on its sign, and span 0.32 eV (14% of ωB97M-V's).", "of_which_eV": {"spin–orbit": 0.0}}, "adiabatic_electron_affinity": {"eV": {"ωB97M-V": 2.5, "PBE0-D3(BJ)": 2.51, "r²SCAN-D4": 2.51, "B2GP-PLYP-D3(BJ)": 2.19, "CCSD(T)": 2.44}, "agreement": "They agree on its sign, and span 0.32 eV (13% of ωB97M-V's).", "of_which_eV": {"zero-point": 0.02, "spin–orbit": 0.0}}, "anion's_vertical_detachment_energy": {"eV": {"ωB97M-V": 2.63, "PBE0-D3(BJ)": 2.63, "r²SCAN-D4": 2.6, "B2GP-PLYP-D3(BJ)": 2.44, "CCSD(T)": 2.49}, "agreement": "They agree on its sign, and span 0.19 eV (7% of ωB97M-V's).", "of_which_eV": {"spin–orbit": 0.0}}, "the_ion's_relaxation_from_the_neutral's_structure_in_ωB97M-V_eV": -0.14, "the_extra_electron's_orbital_in_the_relaxed_anion_in_ωB97M-V": {"percent_on": {"Cr 4s": 42, "Cr 3d": 32, "O 2p": 16, "beyond the free atoms' filled and partly filled shells": 10}, "rms_radius_Å": 1.6, "without_that_electron_it_is_a": "triplet"}}, "breaking": {"a_threshold_is": "The least energy that an electron has to bring, for two parts at rest in their lowest forms. An ion can appear later than that, since no barrier or rate of breaking is calculated, and attachment happens only at the molecule's resonances, which aren't calculated either. A negative threshold means that the step gives out energy. To break a bond into neutrals or an ion pair, an electron usually has to excite the molecule first, which can take several eV more than the energy given. Only the breaks that are listed were calculated, and another, such as one within a ligand or the loss of H2 or HX, may need less.", "breaks": [{"parts": [{"species": "CrO", "name": "chromium monoxide", "spins": {"CrO": "quintet", "CrO⁺": "quartet", "CrO⁻": "sextet"}, "in_ωB97M-V_eV": {"adiabatic ionisation energy": 8.01, "adiabatic electron affinity": 1.17}}, {"species": "O", "name": "oxygen atom", "spins": {"O": "triplet", "O⁺": "quartet", "O⁻": "doublet"}, "in_ωB97M-V_eV": {"adiabatic ionisation energy": 13.79, "adiabatic electron affinity": 1.47}}], "thresholds": [{"bond dissociation energy at 0 K": "CrO2 → CrO + O", "eV": {"ωB97M-V": 5.05, "PBE0-D3(BJ)": 4.93, "r²SCAN-D4": 5.44, "B2GP-PLYP-D3(BJ)": 6.05, "CCSD(T)": 5.58}, "agreement": "They agree on its sign, and span 1.12 eV (22% of ωB97M-V's).", "of_which_eV": {"zero-point": -0.09, "spin–orbit": -0.01}}, {"dissociative ionisation": "e⁻ + CrO2 → CrO⁺ + O + 2 e⁻", "eV": {"ωB97M-V": 13.07, "PBE0-D3(BJ)": 13.17, "r²SCAN-D4": 13.86, "B2GP-PLYP-D3(BJ)": 14.27, "CCSD(T)": 13.7}, "agreement": "They agree on its sign, and span 1.20 eV (9% of ωB97M-V's).", "of_which_eV": {"zero-point": -0.09, "spin–orbit": 0.0}, "dissociation_energy_of_CrO2⁺_into_these_in_ωB97M-V_eV": 3.2}, {"dissociative ionisation": "e⁻ + CrO2 → CrO + O⁺ + 2 e⁻", "eV": {"ωB97M-V": 18.84, "PBE0-D3(BJ)": 18.76, "r²SCAN-D4": 19.13, "B2GP-PLYP-D3(BJ)": 19.7, "CCSD(T)": 19.08}, "agreement": "They agree on its sign, and span 0.94 eV (5% of ωB97M-V's).", "of_which_eV": {"zero-point": -0.09, "spin–orbit": -0.01}, "dissociation_energy_of_CrO2⁺_into_these_in_ωB97M-V_eV": 8.97}, {"dissociative attachment": "e⁻ + CrO2 → CrO⁻ + O", "eV": {"ωB97M-V": 3.88, "PBE0-D3(BJ)": 3.78, "r²SCAN-D4": 4.19, "B2GP-PLYP-D3(BJ)": 4.57, "CCSD(T)": 4.43}, "agreement": "They agree on its sign, and span 0.79 eV (20% of ωB97M-V's).", "of_which_eV": {"zero-point": -0.1, "spin–orbit": 0.0}, "dissociation_energy_of_CrO2⁻_into_these_in_ωB97M-V_eV": 6.38}, {"dissociative attachment": "e⁻ + CrO2 → CrO + O⁻", "eV": {"ωB97M-V": 3.58, "PBE0-D3(BJ)": 3.57, "r²SCAN-D4": 3.95, "B2GP-PLYP-D3(BJ)": 4.67, "CCSD(T)": 4.19}, "agreement": "They agree on its sign, and span 1.10 eV (31% of ωB97M-V's).", "of_which_eV": {"zero-point": -0.09, "spin–orbit": -0.01}, "dissociation_energy_of_CrO2⁻_into_these_in_ωB97M-V_eV": 6.08}, {"ion pair": "e⁻ + CrO2 → CrO⁺ + O⁻ + e⁻", "eV": {"ωB97M-V": 11.6, "PBE0-D3(BJ)": 11.8, "r²SCAN-D4": 12.37, "B2GP-PLYP-D3(BJ)": 12.9, "CCSD(T)": 12.3}, "agreement": "They agree on its sign, and span 1.30 eV (11% of ωB97M-V's).", "of_which_eV": {"zero-point": -0.09, "spin–orbit": 0.0}}]}], "notes": ["In ωB97M-V the lowest dissociative ionisation here is e⁻ + CrO2 → CrO⁺ + O + 2 e⁻, at 13.07 eV. It's the lowest in the other methods too.", "In ωB97M-V the lowest dissociative attachment here is e⁻ + CrO2 → CrO + O⁻, at 3.58 eV. Another is lower in B2GP-PLYP-D3(BJ)."]}, "structures": [{"species": "CrO2", "spin": "triplet", "⟨S²⟩_in_ωB97M-V": 2.04, "spins_relaxed": ["singlet", "triplet"], "electronic_energies_of_other_low_spins_over_this_one_eV": {"singlet": {"ωB97M-V": 0.42, "PBE0-D3(BJ)": 0.38, "r²SCAN-D4": 0.21, "B2GP-PLYP-D3(BJ)": 0.22, "note": "This is a mixture of spins (⟨S²⟩ is 1.00 in ωB97M-V), so the pure singlet's gap may differ much. It's probably about twice as large."}}, "in_ωB97X-D3(BJ)": {"parts": [{"part": "Cr", "count": 1, "Hirshfeld_charge_e": 0.87, "Hirshfeld_spin": 2.13}, {"part": "O", "count": 2, "distances_Å": {"Cr–O": 1.582}, "Hirshfeld_charge_e": -0.43, "Hirshfeld_spin": -0.07}], "angles_degrees": {"O–Cr–O": [134]}, "zero_point_energy_eV": 0.148, "harmonic_wavenumbers_cm⁻¹": "260 1056 1077", "atoms_Å": "Cr 0.000 0.000 0.000; O 1.518 0.387 -0.219; O -1.311 0.198 -0.863"}}, {"species": "CrO2⁺", "spin": "doublet", "⟨S²⟩_in_ωB97M-V": 0.85, "spins_relaxed": ["doublet", "quartet"], "starts_relaxed": {"by the learned potential": 22, "by DFT": 13}, "in_ωB97X-D3(BJ)": {"parts": [{"part": "Cr", "count": 1, "Hirshfeld_charge_e": 1.28, "Hirshfeld_spin": 1.28}, {"part": "O", "count": 2, "distances_Å": {"Cr–O": 1.53}, "Hirshfeld_charge_e": -0.14, "Hirshfeld_spin": -0.14}], "angles_degrees": {"O–Cr–O": [113]}, "zero_point_energy_eV": 0.151, "harmonic_wavenumbers_cm⁻¹": "395 1012 1030", "atoms_Å": "Cr 0.000 0.000 0.000; O 1.391 0.454 -0.450; O -1.092 0.315 -1.025"}}, {"species": "CrO2⁻", "spin": "quartet", "⟨S²⟩_in_ωB97M-V": 3.82, "spins_relaxed": ["doublet", "quartet"], "starts_relaxed": {"by the learned potential": 36, "by DFT": 14}, "in_ωB97X-D3(BJ)": {"parts": [{"part": "Cr", "count": 1, "Hirshfeld_charge_e": 0.21, "Hirshfeld_spin": 3.17}, {"part": "O", "count": 2, "distances_Å": {"Cr–O": 1.638}, "Hirshfeld_charge_e": -0.61, "Hirshfeld_spin": -0.08}], "angles_degrees": {"O–Cr–O": [139]}, "zero_point_energy_eV": 0.13, "harmonic_wavenumbers_cm⁻¹": "232 905 958", "atoms_Å": "Cr 0.000 0.000 0.000; O 1.623 0.112 -0.195; O -1.355 -0.088 -0.916"}}], "notes_on_the_results": {"doubts": ["ωB97M-V is 0.71 eV from CCSD(T) for e⁻ + CrO2 → CrO⁺ + O⁻ + e⁻ (and over 0.35 eV for the adiabatic ionisation energy and 4 more thresholds), so the main value is unsure.", "CCSD(T) is unsure, since its triples move it by 1.30 eV for e⁻ + CrO2 → CrO⁺ + O + 2 e⁻ (and over 0.6 eV for the adiabatic ionisation energy and 5 more thresholds).", "The double hybrid lies 1.39 eV outside the other functionals' range for the vertical ionisation energy (and over 0.6 eV for the adiabatic ionisation energy and 2 thresholds). Either side may be wrong, as where one determinant describes a species badly.", "In the reference determinant of B2GP-PLYP-D3(BJ), CrO2 is a mixture of spins (⟨S²⟩ is 2.19, against 2.00 for a pure triplet), which makes B2GP-PLYP-D3(BJ) less sure.", "In the reference determinant of B2GP-PLYP-D3(BJ), CrO is a mixture of spins (⟨S²⟩ is 6.56, against 6.00 for a pure quintet), which makes B2GP-PLYP-D3(BJ) less sure.", "In the reference determinant of CCSD(T), CrO⁺ is a mixture of spins (⟨S²⟩ is 4.21, against 3.75 for a pure quartet), which makes CCSD(T) and B2GP-PLYP-D3(BJ) less sure.", "The methods disagree on the spin of CrO⁻: the quartet is lower in ωB97M-V, by up to 0.02 eV. The relaxed CrO⁻ is taken as the sextet in every method.", "In ωB97M-V, CrO2⁺ at the neutral's structure is a mixture of spins (⟨S²⟩ is 1.45, against 0.75 for a pure doublet), and no energy is corrected for that.", "In the reference determinant of CCSD(T), CrO2 at the anion's structure is a mixture of spins (⟨S²⟩ is 2.21, against 2.00 for a pure triplet), which makes CCSD(T) and B2GP-PLYP-D3(BJ) less sure."]}, "run_times": ["ωB97X-D3(BJ) relaxations of a neutral species, with its vibrations, and its single points in four functionals and with spin–orbit coupling, and its ions at that structure, its Hartree–Fock orbitals and its dipole in small fields, in PySCF, 3 runs (1 to 3 atoms): 36 to 325 s each on 4 vCPUs (AMD EPYC).", "CCSD(T) in a quadruple-zeta basis, in PySCF, 3 runs (3 atoms): 231 to 300 s each on 8 vCPUs (AMD EPYC, Intel Xeon).", "search over the ions' shapes, conformers and spins, with the learned potential OrbMol-v2 (3 atoms): 19 s on 4 vCPUs (AMD EPYC).", "ωB97X-D3(BJ) relaxations of a cation, with its vibrations, and its single points in four functionals and with spin–orbit coupling, in PySCF, 3 runs (1 to 3 atoms): 7 to 230 s each on 4 vCPUs (AMD EPYC).", "ωB97X-D3(BJ) relaxations of an anion, with its vibrations, and its single points in four functionals and with spin–orbit coupling, in PySCF, 3 runs (1 to 3 atoms): 10 to 252 s each on 4 vCPUs (AMD EPYC).", "CCSD(T) in a quadruple-zeta basis, in PySCF, 6 runs (1 to 2 atoms): 5 to 129 s each on 4 vCPUs (AMD EPYC, Intel Xeon)."]}